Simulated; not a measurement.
{"formula": "K3VO4", "space_group": "I-42m", "property": "elastic stiffness", "method": {"name": "r²SCAN, from the stresses under strains of about 1% with the atoms relaxed, at 0 K", "program": "dft", "known_error": "In our tests of r²SCAN on semiconductors and insulators without moments, the bulk modulus was typically 6% from the measured one (167 crystals), and the shear modulus 4%, mostly too high (57)."}, "notes": ["The constants are the independent ones, in Voigt's notation, with x along a and y in the plane of a and b.", "The first three moduli are a polycrystal's, as Hill's means of Reuss's and Voigt's bounds, and they give the sound speeds and the Debye temperature. The hydrostatic bulk modulus is a single crystal's, in the limit of zero pressure. The minimum conductivity is Cahill's estimate of what vibrations alone would carry in the same solid fully disordered, at high temperature, and isn't the crystal's.", "An elastically stable crystal can still have unstable vibrations.", "The remaining notes are on the crystal's structure and ground state.", "In a chromate or an alkali metal's vanadate, the gap in r²SCAN can be too wide, as four were by 15 to 23% in our tests."], "caution": "The crystal's structure or ground state is in some doubt; see the notes after the results.", "structure": {"cell": {"a": 5.596, "c": 10.262}, "sites": [["K", "2a", 0, 0, 0], ["K", "4d", 0, 0.5, 0.25], ["V", "2b", 0, 0, 0.5], ["O", "8i", 0.1787, 0.1787, 0.4045]], "relaxed_in": "r²SCAN", "starting_structure": "a calculated one from the Materials Project"}, "values": {"bulk_modulus_GPa": 37.8, "shear_modulus_GPa": 9.4, "young_modulus_GPa": 26.1, "poisson_ratio": 0.38, "elastically_stable": true, "elastic_constants_GPa": {"C11": 53.2, "C12": 27.7, "C13": 33.6, "C33": 44.8, "C44": 11.3, "C66": 7.7}, "density_g_per_cm3": 2.4, "hydrostatic_bulk_modulus_GPa": 37.8, "bulk_modulus_bounds_GPa": [37.8, 37.8], "shear_modulus_bounds_GPa": [9.1, 9.8], "universal_anisotropy_index": 0.42, "bulk_over_shear_modulus": 4.01, "young_moduli_along_x_y_z_GPa": [27.8, 27.8, 16.9], "linear_compressibilities_along_x_y_z_per_TPa": [8.2, 8.2, 10.0], "longitudinal_sound_speed_km_per_s": 4.58, "transverse_sound_speed_km_per_s": 1.98, "mean_sound_speed_km_per_s": 2.24, "debye_temperature_K": 245, "minimum_lattice_thermal_conductivity_W_per_m_K": 0.64}, "ground_state": {"method": "r²SCAN", "program": "dft", "energy_above_hull_meV_per_atom": 71, "magnetic_order": "none"}, "notes_on_the_results": {"notes": ["The remaining notes are on the crystal's structure and ground state.", "The crystal's relaxation moved far from the starting structure.", "The crystal lies 71 meV per atom above another structure of this formula, one built by analogy with a form of K₃PO₄, in space group Pnma.", "Another structure of this formula, one from the Materials Project in space group P2_13, lies 55 meV per atom below the crystal."]}, "run_times": {"this_property": ["r²SCAN relaxation in a fixed cell for the elastic constants, 5 runs (8 atoms, 147 k-points): from 7 s (3 steps) to 32 s (6 steps) on 4 vCPUs, summing to 1.8 min."]}}